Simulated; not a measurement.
{"formula": "K2SmMoO4(PO4)", "space_group": "Ibca", "property": "relaxed structure and formation energy", "method": {"name": "r²SCAN", "program": "our DFT code", "known_error": "On compounds of trivalent lanthanides with 4f in the core in our tests, it missed measured volumes by 1.5% and five formation enthalpies by 0.1 eV per atom on average. Its competing phases and elements may have used any of our builds. Put on one zero, their energies agreed within 0.13 meV per atom in nine of ten, but about one magnetic run in fifty ended in another state."}, "notes": ["A learned potential took the relaxation's first steps, and DFT finished it. No distortion of lower symmetry was looked for, except any that an order of spins or orbitals brings, so the crystal may be unstable against one.", "The hull is built from a list of measured and predicted phases of these elements, in the same method. Most of those were relaxed by a learned potential and then loosely by DFT, which in a few left the potential's cell as it was.", "A label such as O1 counts that element's sites, in the structure's order.", "Our list of phases has no other structure of this formula, so none was compared.", "Sm is calculated as trivalent, with its 4f electrons held in the core, so their moment and levels are left out. Its PAW file is pslibrary's, regenerated with an added f projector that was set by agreement with VASP.", "Holding 4f in the core leaves false steps in formation energy from one lanthanide to the next. In our tests against measurement, and relative to La₂O₃, the sesquioxides in plain r²SCAN are bound too weakly by 0.4 eV for each Pr, 0.25 for Nd and 0.1 for Sm, and too strongly by up to 0.1 for Tb to Er and 0.2 for Tm. Gd's and Lu's, with 4f in the valence, are 0.15 and 0.2 too weak on that scale. The steps are smaller in alloys. The energy above the hull mostly cancels these steps. A frozen 4f shell overstates the lanthanides' contraction. In our r²SCAN tests against measured cells, insulators' volumes were typically 2% too large with Pr or Nd and 1 to 2% too small with Dy to Tm, against 0.5% too large with Y, La or Lu. Sm's empty 4f level may really lie below the conduction band, and narrow the gap.", "The gap in r²SCAN is usually too narrow, unless a real 4f level lies inside it."], "values": {"formation_energy_eV_per_atom": -2.755, "energy_above_hull_meV_per_atom": 0, "band_gap_eV": 4.4, "gap_is_direct": true, "least_direct_gap_eV": 4.4, "density_g_per_cm3": 3.76, "volume_Å3_per_atom": 16.41, "magnetic_order_without_4f_moments": "none", "dimensions_of_bonding": 3, "is_polar": false, "nearest_neighbours_Å": {"P–O": 1.53, "Mo–O": 1.75, "Sm–O": 2.34, "K–O": 2.68}, "neighbours": {"K": "8 O at 2.68 to 3.22 Å", "Sm": "8 O at 2.34 to 2.47 Å", "Mo": "4 O (2 at 1.75 and 2 at 1.79 Å) [MoO₄ tetrahedron]", "P": "4 O (2 at 1.53 and 2 at 1.55 Å)", "O1": "1 Mo at 1.75 Å and 3 K (1 at 2.68, 1 at 2.97 and 1 at 3.22 Å)", "O2": "1 P at 1.55 Å, 2 Sm at 2.34 and 2.47 Å and 1 K at 3.04 Å", "O3": "1 Mo at 1.79 Å, 1 Sm at 2.39 Å and 2 K at 2.99 and 3.17 Å", "O4": "1 P at 1.53 Å, 1 Sm at 2.44 Å and 2 K at 2.70 and 2.76 Å"}, "shortest_distances_of_other_pairs_Å": {"K–P": 3.44, "K–Sm": 3.85, "Sm–Mo": 3.85, "K–Mo": 3.91, "Sm–Sm": 3.96}, "lowest_mixture_of_other_formulas": [{"formula": "K2MoO4", "space_group": "C2/m", "share_of_atoms": 0.538, "formation_energy_eV_per_atom": -2.282, "structure_is_from": "the Materials Project"}, {"formula": "SmPO4", "space_group": "P2_1/c", "share_of_atoms": 0.462, "formation_energy_eV_per_atom": -3.272, "structure_is_from": "the Materials Project"}], "energy_above_that_mixture_meV_per_atom": -16}, "measured": ["Measured at 298 K: a = 7.004 Å, b = 12.345 Å and c = 19.733 Å (Zhao et al., Acta Crystallographica E, 2009; COD 2224051). The relaxed volume is the same. In the measured cell, the relaxed fractional coordinates put every atom within 0.04 Å of its measured place.", "Measured: volume 16.41 Å³/atom (298 K, diffraction)."], "structure": {"cell": {"a": 7.016, "b": 12.304, "c": 19.767}, "sites": [["K", "16f", 0.0324, 0.0788, 0.1556], ["Sm", "8d", 0.25, 0.325, 0], ["Mo", "8e", 0, 0.25, 0.3328], ["P", "8d", 0.25, 0.0705, 0], ["O", "16f", 0.0541, 0.1363, 0.7829], ["O", "16f", 0.0796, 0.1494, 0.0091], ["O", "16f", 0.2052, 0.2211, 0.3835], ["O", "16f", 0.2284, 0.0036, 0.5618]], "relaxed_in": "r²SCAN", "before_relaxation": {"source": "a measured one from the Crystallography Open Database", "space_group": "Ibca", "cell": {"a": 7.004, "b": 12.345, "c": 19.733}, "sites": [["K", "16f", 0.0343, 0.079, 0.1558], ["Sm", "8d", 0.25, 0.3262, 0], ["Mo", "8e", 0, 0.25, 0.3321], ["P", "8d", 0.25, 0.0717, 0], ["O", "16f", 0.0586, 0.1379, 0.7826], ["O", "16f", 0.0802, 0.1505, 0.0101], ["O", "16f", 0.2033, 0.219, 0.3829], ["O", "16f", 0.226, 0.0022, 0.5618]]}}, "notes_on_the_results": {"notes": ["Through its 8 O, Sm shares edges with 2 Sm and 2 P, and corners with 2 Mo and 2 P. Through its 4 O, Mo shares corners with 2 Sm. Through its 4 O, P shares edges with 2 Sm, and corners with 2 Sm. That count leaves out K.", "The formation energy is relative to bcc K, rhombohedral Sm, bcc Mo, black P (measured enthalpies usually start from red P or else from white P, which lies higher) and O₂ molecules.", "The relaxed crystal is itself among the listed phases, one from the Materials Project, and the Materials Project or the COD lists a sample in its space group.", "No moments survive from a start with parallel spins.", "The band gap is direct, at the zone-boundary point k = (0, 0, 1). Here k is in the reciprocal axes of the conventional cell."]}, "run_times": {"relaxation_and_ground_state": ["The learned potential PET-OMat, first guess at the structure, which DFT may not use (52 atoms): 19 s on 4 vCPUs (AMD EPYC).", "Our DFT code, r²SCAN single point, 2 runs (52 atoms): 16 s (16 k-points, spin-polarised) and 22 s (48 k-points) on 16 vCPUs (AMD EPYC).", "Our DFT code, r²SCAN relaxation (52 atoms, 16 k-points, 6 steps): 22 s on 16 vCPUs (AMD EPYC).", "Our DFT code, r²SCAN single point with band energies, 2 runs (52 atoms, 16 k-points): 12 s (bands at 4 k-points) and 26 s (bands at 36 k-points) on 16 vCPUs (AMD EPYC).", "Together these used 27 vCPU-minutes."]}}